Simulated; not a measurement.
{"formula": "AgAuIn", "space_group": "P4/nmm", "property": "Mössbauer parameters", "of": {"nucleus": "197Au"}, "method": {"name": "r²SCAN", "program": "dft", "known_error": "Those of linear gold(I) were 11 to 38% too small, and those of square-planar gold(III) up to 1.9 mm/s off, most of all where the measured one is near zero."}, "notes": ["Spin–orbit coupling is left out, which can move the gradients at and beside Au and In. In our tests it moved some heavy elements' by next to nothing, and Bi's in Bi₂Se₃ by over half."], "caution": "The crystal's structure or ground state is in some doubt; see the notes after the results.", "structure": {"origin_choice": 2, "cell": {"a": 3.671, "c": 8.65}, "sites": [["Ag", "2c", 0.25, 0.25, 0.0751], ["Au", "2c", 0.25, 0.25, 0.4099], ["In", "2c", 0.25, 0.25, 0.7424]], "relaxed_in": "r²SCAN", "starting_structure": "a calculated one from the Alexandria database"}, "values": {"sites": {"Au": {"isomer_shift_mm_per_s": null, "quadrupole_splitting_mm_per_s": -1.34, "Vzz_1e21_V_per_m2": -12.6, "asymmetry": 0, "Vzz_axis": "along c (along its bonds to Ag and In)"}}}, "ground_state": {"method": "r²SCAN", "program": "dft", "energy_above_hull_meV_per_atom": 86, "magnetic_order": "none"}, "notes_on_the_results": {"notes": ["The parameters are for atoms at rest. Velocities are for the γ ray of 77.3 keV. The splitting has the sign of eQVzz, for the ground level's tabulated quadrupole moment Q of +547 mb (Stone, IAEA, INDC(NDS)-0833, 2021).", "At Au the isomer shift comes out as +2.30 mm/s.", "By Löwdin's projections in the DFT code, Au's d orbitals hold 9.70 electrons, and dxy + dx²−y² − (dxz + dyz)/2 − dz² is +0.01, with z along the axis of Vzz. These counts move charge from anions to cations, so they compare only between sites with like neighbours, and to about 0.03 electron. A positive imbalance makes Vzz more positive, but uneven p orbitals, which aren't counted, often outweigh it.", "The isomer shift is against a source in Pt, from the density at the nucleus by a straight line that is fitted to the measured shifts of 12 sites. It misses those by nearly a fifth of their range, so the shift isn't given as a value.", "The remaining notes are on the crystal's structure and ground state.", "Another structure of this formula, one from Alexandria in space group I4mm, lies 23 meV per atom below the crystal."]}, "run_times": {"this_property": ["r²SCAN single point with electric field gradients (6 atoms, 3,388 k-points): 53 s on 4 vCPUs (Intel Xeon).", "r²SCAN single point with electric field gradients on a coarser k-mesh as a check (6 atoms, 1,620 k-points): 25 s on 4 vCPUs (Intel Xeon).", "r²SCAN single point (6 atoms, 768 k-points): 13 s on 4 vCPUs (AMD EPYC).", "Together these used 6.1 vCPU-minutes."]}}